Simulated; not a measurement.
{"formula": "FeWO4", "space_group": "P2/c", "property": "the gap and the moments in a hybrid functional", "method": {"name": "a hybrid functional, starting from the crystal as relaxed in r²SCAN+U (U = 2.5 eV on Fe and 3 eV on W)", "program": "dft", "settings": {"hybrid": "r2SCANh"}, "run_in": "r²SCANh", "as_run": ["The DFT code calculated the crystal as relaxed in r²SCAN+U, with no atom moved and in its magnetic order, in r²SCANh, which has 10% exact exchange at every range, with the rest of exchange and correlation from r²SCAN."], "in_general": "Bands and any moments are made self-consistent in the hybrid from the ground state's magnetic order, with atoms held and without spin–orbit coupling. The less a crystal screens, the more exact exchange it needs. In our tests against 125 nonmagnetic solids' measured gaps, HSE06 was mostly nearer where PBE0 gave under 5 eV, which averaged 0.5 too wide. PBE0 was nearer above. Beyond 6.5 eV both fell short. The DFT code gives the levels and the moments, and our own scripts find the band edges among them."}, "notes": ["The DFT code calculated the crystal as relaxed in r²SCAN+U, with no atom moved and in its magnetic order, in r²SCANh, which has 10% exact exchange at every range, with the rest of exchange and correlation from r²SCAN."], "values": {"band_gap_by_r²SCANh_in_eV": 1.53}, "structure": {"cell": {"a": 4.763, "b": 5.686, "c": 4.995, "beta": 90.16}, "sites": [["Fe", "2e", 0, 0.1719, 0.25], ["W", "2f", 0.5, 0.68, 0.25], ["O", "4g", 0.2456, 0.1247, 0.6069], ["O", "4g", 0.2888, 0.3911, 0.0652]], "relaxed_in": "r²SCAN+U (U = 2.5 eV on Fe and 3 eV on W)", "starting_structure": "a measured one from the Crystallography Open Database"}, "notes_on_the_results": {"notes": ["Band gap (r²SCANh): 1.53 eV, indirect. The least direct gap is 1.57 eV. That is in the zone of the magnetic cell, which is twice as large as the crystal's primitive cell and folds its bands. That is from a start with the d or f orbitals filled another way, which ends 2 meV per atom below the usual start, with no atom moved. r²SCAN+U's own gap is 1.82 eV, and its least direct gap is 1.86 eV.", "Moments in r²SCANh: Fe 3.45 (3.45 before) μB, with a net moment of 0.00 μB per formula unit."]}, "run_times": {"this_calculation": ["r²SCANh single point with band energies, 2 runs (24 atoms, 30 k-points, bands at 8 k-points, spin-polarised): 5.5 to 6.1 min each on 16 vCPUs (AMD EPYC).", "PBEsol+U single point, 2 runs (24 atoms, 12 k-points, spin-polarised): 9 to 33 s each on 4 vCPUs (Intel Xeon).", "PBEsol+U single point (24 atoms, 12 k-points, spin-polarised): 20 s on 16 vCPUs (AMD EPYC).", "PBEsol+U search for the lowest filling of the orbitals (24 atoms, 12 k-points, spin-polarised, light settings): 6.9 min on 4 vCPUs (Intel Xeon).", "Together these used 3.7 vCPU-hours."]}}